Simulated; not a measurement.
{"formula": "In3GaN4", "space_group": "Cm", "property": "point defect", "of": {"defect": "N vacancy", "site": ["N", "2a", 0.4337, 0, 0.0975]}, "method": {"name": "r²SCAN supercell at one k-point, searched from several starting structures in PBEsol, corrected for its size, and set against HSE06's band edges, with the energies of the states that are stable or nearly so from a larger supercell of 144 atoms", "program": "VASP 6.6.1, with our DFT code for the band edges and the permittivity, and pydefect 0.10.1 for the correction", "known_error": "Seven anion vacancies' levels were 0.6 eV from measured ones on average; formation energies were 0.5 eV off for Schottky and Frenkel pairs, nearly all in halides, and a like calculation of neutral oxygen vacancies was 0.8 eV off; those tests had no larger supercell."}, "notes": ["An element's sites are numbered in the order in which the structure lists them."], "caution": "Some of these results are doubtful; see the notes after them.", "structure": {"cell": {"a": 12.681, "b": 3.449, "c": 5.992, "beta": 117.93}, "sites": [["In", "2a", 0, 0, 0], ["In", "2a", 0.2441, 0, 0.9068], ["In", "2a", 0.4888, 0, 0.4893], ["Ga", "2a", 0.7457, 0, 0.4176], ["N", "2a", 0.1947, 0, 0.2137], ["N", "2a", 0.4337, 0, 0.0975], ["N", "2a", 0.6827, 0, 0.6624], ["N", "2a", 0.9213, 0, 0.5933]], "relaxed_in": "r²SCAN", "starting_structure": "an ordered model of a disordered alloy, made by putting other elements into a structure from the Materials Project or the Crystallography Open Database and relaxing it with the learned potential PET-OMat"}, "values": {"host_band_gap_eV": 1.01, "stable_charges": [1, 0], "further_charges_may_be_stable": true, "transition_levels": [{"charges": "+1/0", "above_valence_band_eV": 1.0, "below_conduction_band_eV": 0.01, "kind": "shallow donor"}], "formation_energy_with_fermi_level_at_valence_band_top_eV": {"+1": -0.49, "0": 0.51}, "formation_energy_with_fermi_level_in_mid_gap_eV": 0.02, "growth_for_these_energies": {"chemical_potentials_from_elements_at_0_K_eV": {"N": -0.2}, "in_equilibrium_with": ["the phases into which the crystal would decompose, in its place", "elemental In", "solid GaN from the Materials Project"]}}, "ground_state": {"method": "r²SCAN", "program": "our DFT code", "energy_above_hull_meV_per_atom": 47, "magnetic_order": "none"}, "notes_on_the_results": {"notes": ["Charges from +3 to +1 were calculated, in a supercell of 72 atoms whose images lie 10.3 Å apart. There, at one mean-value k-point, away from Γ, VASP relaxed 19 defect structures with PBEsol, and then, with r²SCAN, the best at each charge that the defect held. A relaxation stops, often at its first step in the second functional, once it is predicted to gain under 4 meV more in the first or 8 meV in the second, and that gain is counted. One that runs out of steps may have up to 50 meV left. The size correction (after Kumagai and Oba) uses a static permittivity of 11.9 to 13.2 by axis, from our DFT code's perturbation theory with r²SCAN. That functional gives this crystal a direct gap of only 0.33 eV, so the permittivity is a rough one, from a coarse k-mesh that avoids the points of high symmetry. Each of three sites of N had its own search through the charges. The numbers here are for the site N2, on which the defect costs least in r²SCAN, to within 0.1 eV, in mid-gap. Of the four sites that N has, only three were calculated.", "Aligned by the mean electrostatic potential, HSE06's valence-band top lies 0.49 eV below r²SCAN's, and its conduction-band bottom 0.18 eV above r²SCAN's, whose gap is 0.34 eV with the supercell's settings. Unless it is said below, a deep level stays put while those edges move, so its depth changes by that edge's shift.", "With r²SCAN, VASP also relaxed the states that are stable or nearly so in a larger supercell, of 144 atoms whose images lie 13.2 Å apart, and corrected them likewise. That changed their energies by −0.01 eV at +1. The results include those changes, while the structures and any other state's energy are the first cell's. Counting from the valence-band top, the first cell alone gave (+1/0) shallow, under 0.01 eV from the conduction-band bottom by a hydrogen-like model.", "The level (+1/0) is shallow: no supercell had that charge, and a hydrogen-like model with a calculated band mass of 0.082 free-electron masses binds it by under 0.01 eV.", "At a charge of +1, its 4 nearest In (at first 2.12 Å away) move about 0.05 Å inwards.", "By these energies the crystal can't form from N₂ at 1000 K and 1 bar (−1.03 eV for N), so, of the growths that its competing phases allow, the one that needs the least of that gas is taken, whether or not it is the best. These energies put the crystal 47 meV per atom above its competing phases of other formulas, so it is taken as level with them, which narrows the chemical potentials' range or fixes them.", "No run was made at a charge of 0, so a deeper state there isn't ruled out. No run was made at a negative charge, since the search stops where PBEsol shows no level of the defect's own for more electrons, so such a state isn't ruled out.", "The levels on the other sites are only for information, and are from r²SCAN's energies in the first supercell, counted from HSE06's valence-band top. On N4 it costs 0.20 eV more in mid-gap, and has (+1/0) shallow, under 0.01 eV from the conduction-band bottom by a hydrogen-like model. On N1 it costs 0.42 eV more in mid-gap, and has (+3/+2) at 0.22 eV; (+2/+1) at 0.23 eV; (+1/0) shallow, under 0.01 eV from the conduction-band bottom by a hydrogen-like model, though not all of that is settled.", "With the Fermi level less than 0.49 eV above the valence-band top its energy is below zero, so it would form until it had pushed the Fermi level back.", "The remaining notes are on the crystal's structure and ground state.", "Another structure of this formula, one from the Materials Project in space group P6_3mc, lies 26 meV per atom below the crystal.", "In r²SCAN, a gap as narrow as this crystal's is often half the real one, or less."]}, "run_times": {"this_property": ["Our DFT code, r²SCAN single point (8 atoms, 80 k-points): 6 s on 4 vCPUs (Intel Xeon 6975P-C).", "Our DFT code, HSE06 single point with band energies (8 atoms, 135 k-points, bands at 1 k-point): 65 s on 16 vCPUs (AMD EPYC).", "Our DFT code, r²SCAN single point with band energies (8 atoms, 225 k-points, bands at 4 k-points): 16 s on 4 vCPUs (Intel Xeon).", "Our DFT code, r²SCAN DFPT permittivity and Born charges with their ground state (8 atoms, 80 k-points): 64 s on 16 vCPUs (AMD EPYC).", "Our DFT code, r²SCAN DFPT Γ-point phonons with their ground state (8 atoms, 80 k-points): 5.4 min on 16 vCPUs (AMD EPYC).", "pydefect, finite-size charge corrections, 26 runs: 2 to 3 s each on 4 vCPUs (AMD EPYC), summing to 55 s.", "Its runs, timed or not, include those on the perfect crystal, and any on an element, but not those behind its hull of competing phases."]}}